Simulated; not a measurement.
{"formula": "Sn2O3", "space_group": "R-3", "property": "Seebeck coefficient against doping and temperature", "of": {"carriers": "holes"}, "method": {"name": "Boltzmann equation at a constant relaxation time, on r²SCAN's bands with spin–orbit coupling and without rVV10", "program": "The DFT code and BoltzTraP2 26.3.1", "known_error": "In our only tests with gaps over 1 eV in r²SCAN, on three oxides and TiCoSb, whose gaps reach 2.2 eV, it fell short of all 14 measured coefficients, typically by a third."}, "notes": ["BoltzTraP2 interpolated the bands from 388 k-points that symmetry leaves distinct, and misses further points near the edges by about 1 meV.", "Each mass is that of one parabolic band with as many holes and the same conductivity or Seebeck coefficient.", "The values without an axis are for grains of all orientations side by side.", "While one sign of carrier conducts, the coefficient depends on how the relaxation time changes with energy, and not on its length. The second set of values has scattering in proportion to the density of states, which in doped crystals missed measurements by more, nearly always falling short, and sometimes had the wrong sign.", "Doping only moves the Fermi level in the static crystal's bands, which is crude at 10²¹ per cm³. Phonon drag and polarons are left out, and whether the crystal can be so doped or so heated isn't calculated.", "The remaining notes are on the crystal's structure and ground state.", "The gap in r²SCAN+rVV10 is typically 20 to 30% too narrow, by our tests."], "caution": "Some of these results are doubtful; see the notes after them.", "structure": {"cell": {"a": 5.314, "c": 20.602}, "sites": [["Sn", "6c", 0, 0, 0.1072], ["Sn", "6c", 0, 0, 0.3331], ["O", "18f", 0.0009, 0.3472, 0.0541]], "relaxed_in": "r²SCAN+rVV10", "starting_structure": "a calculated one from the Open Quantum Materials Database"}, "values": {"net_doping_per_cm3": [1e+18, 1e+19, 1e+20, 1e+21], "seebeck_coefficient_microvolt_per_K": {"300 K": [448, 254, 94, 36], "600 K": [543, 346, 166, 75], "900 K": [609, 412, 226, 108]}, "seebeck_coefficient_with_scattering_by_density_of_states_microvolt_per_K": {"300 K": [394, 205, 58, -13], "600 K": [484, 288, 110, -6], "900 K": [536, 339, 151, 11]}, "seebeck_coefficient_by_axis_microvolt_per_K": {"a": {"300 K": [449, 256, 95, 36], "600 K": [545, 348, 167, 76], "900 K": [611, 414, 228, 110]}, "c": {"300 K": [447, 253, 93, 36], "600 K": [541, 344, 164, 74], "900 K": [607, 410, 223, 107]}}, "conductivity_over_relaxation_time_1e18_per_ohm_m_s": {"300 K": [0.04, 0.4, 3.7, 26], "600 K": [0.037, 0.37, 3.5, 26], "900 K": [0.033, 0.33, 3.2, 24]}, "conductivity_over_relaxation_time_by_axis_1e18_per_ohm_m_s": {"a": {"300 K": [0.031, 0.31, 3.0, 21], "600 K": [0.029, 0.29, 2.8, 21], "900 K": [0.027, 0.27, 2.6, 20]}, "c": {"300 K": [0.057, 0.56, 5.2, 36], "600 K": [0.052, 0.51, 4.8, 35], "900 K": [0.046, 0.46, 4.4, 33]}}, "fermi_level_below_the_valence_band_top_eV": {"300 K": [-0.07, 0.0, 0.1, 0.39], "600 K": [-0.2, -0.07, 0.08, 0.37], "900 K": [-0.35, -0.17, 0.03, 0.34]}, "conductivity_mass_in_electron_masses": {"300 K": [0.71, 0.71, 0.76, 1.1], "600 K": [0.77, 0.77, 0.81, 1.1], "900 K": [0.84, 0.85, 0.88, 1.2]}, "seebeck_mass_in_electron_masses": {"300 K": [0.7, 0.7, 0.72, 1.2], "600 K": [0.73, 0.74, 0.76, 1.3], "900 K": [0.82, 0.82, 0.86, 1.3]}, "highest_power_factor_over_relaxation_time_1e10_W_per_m_K2_s": {"300 K": 3.5, "600 K": 14, "900 K": 29}, "doping_at_that_power_factor_per_cm3": {"300 K": 5e+19, "600 K": 1e+21, "900 K": 1e+21}, "seebeck_coefficient_at_that_power_factor_microvolt_per_K": {"300 K": 137, "600 K": 75, "900 K": 108}, "with_a_coefficient_of_at_least_100_microvolt_per_K": {"highest_power_factor_over_relaxation_time_1e10_W_per_m_K2_s": {"600 K": 10}, "doping_at_that_power_factor_per_cm3": {"600 K": 3e+20}, "seebeck_coefficient_at_that_power_factor_microvolt_per_K": {"600 K": 101}}, "gap_of_these_bands_eV": 2.72}, "ground_state": {"method": "r²SCAN+rVV10", "program": "dft", "energy_above_hull_meV_per_atom": 85, "magnetic_order": "none"}, "notes_on_the_results": {"notes": ["The bands have a gap of 2.72 eV, against a gap of 2.73 eV without spin–orbit coupling.", "Within 0.3 eV of their top, the valence bands have maxima at Γ (one valley).", "The highest power factor is sought among the dopings of 10¹⁷ to 10²¹ per cm³ that give the coefficient the carriers' own sign, and leave the Fermi level within 0.5 eV of the gap. At 600 and 900 K it is still rising at one of those limits. At 600 K its coefficient is under 100 μV/K in size, so the carriers' own conduction of heat would leave a poor thermoelectric.", "The remaining notes are on the crystal's structure and ground state.", "Only estimates put some other structures of this formula higher, so one may still be lower. They rest partly on a stored DFT result in the DFT code's r²SCAN, shifted by a fit to the scale of the DFT code's r²SCAN+rVV10, and partly on a structure that a learned potential relaxed, and DFT didn't."]}, "run_times": {"this_property": ["r²SCAN single point, 2 runs (10 atoms): 5 s (81 k-points) and 8 s (245 k-points) on 4 vCPUs (Intel Xeon).", "r²SCAN single point with band energies, 3 runs (10 atoms, 81 k-points): from 7 s (bands at 33 k-points) to 9 s (bands at 69 k-points) on 4 vCPUs (AMD EPYC), summing to 23 s.", "r²SCAN+SOC single point with band energies, 3 runs (10 atoms, 81 k-points): from 11 s (bands at 43 k-points) to 31 s (bands at 277 k-points) on 16 vCPUs (AMD EPYC), summing to 58 s.", "BoltzTraP2, band interpolation and Boltzmann transport (10 atoms, 4 bands, 388 irreducible k-points): 5 s on 4 vCPUs (Intel Xeon).", "BoltzTraP2, band interpolation and search for valleys (10 atoms, 4 bands, 388 irreducible k-points): 3 s on 4 vCPUs (Intel Xeon).", "Together these used 18 vCPU-minutes."]}}